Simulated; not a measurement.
{"formula": "Ag8ZnGa2", "space_group": "C2/m", "property": "electric field gradients and quadrupole couplings", "method": {"name": "r²SCAN", "program": "dft", "known_error": "In our tests on 74 crystals, 83 quadrupole couplings of various elements lay typically 10% from the measured ones, and within 25% four times in five, though small ones can be far off."}, "notes": ["The gradients are for atoms at rest. Vzz is the tensor's principal value of largest size. A coupling is the size of eQVzz/h, for the isotope's tabulated quadrupole moment Q (Stone, IAEA, INDC(NDS)-0833, 2021). A site's number counts its element's sites in the structure's order."], "caution": "Some of these results are doubtful; see the notes after them.", "values": {"sites": {"Ag1": {"Vzz_1e21_V_per_m2": 1.72, "asymmetry": 0.55}, "Ag2": {"Vzz_1e21_V_per_m2": 1.61, "asymmetry": 0.61}, "Ag3": {"Vzz_1e21_V_per_m2": 2.13, "asymmetry": 0.98}, "Ag4": {"Vzz_1e21_V_per_m2": 1.59, "asymmetry": 0.11}, "Zn": {"Vzz_1e21_V_per_m2": -0.54, "asymmetry": 1.0, "isotope": "67Zn", "quadrupole_coupling_size_MHz": 1.6, "highest_NQR_line_MHz": 0.424}, "Ga": {"Vzz_1e21_V_per_m2": -2.24, "asymmetry": 0.17, "Vzz_axis": "at 25° to its shortest bond (to Ag)", "isotope": "69Ga", "quadrupole_coupling_size_MHz": 9.27, "highest_NQR_line_MHz": 4.66}}}, "structure": {"cell": {"a": 14.472, "b": 4.149, "c": 6.375, "beta": 105.98}, "sites": [["Ag", "4i", 0.093, 0, 0.4523], ["Ag", "4i", 0.1796, 0, 0.9211], ["Ag", "4i", 0.3605, 0, 0.8051], ["Ag", "4i", 0.4537, 0, 0.2658], ["Zn", "2a", 0, 0, 0], ["Ga", "4i", 0.2771, 0, 0.3571]], "relaxed_in": "r²SCAN", "starting_structure": "a calculated one from the Alexandria database"}, "ground_state": {"method": "r²SCAN", "program": "dft", "energy_above_hull_meV_per_atom": 28, "magnetic_order": "none"}, "notes_on_the_results": {"notes": ["At Ga, a coarser mesh of k-points changes the gradient by 7%.", "By Löwdin's projections, Ga's p orbital along the axis of Vzz holds 0.97 electrons, and the two across it 0.84 each on average. These counts move charge from anions to cations, so they compare only between sites with like neighbours, and to about 0.03 electron. In our tests an imbalance of under 0.2 electron followed the gradient poorly.", "At Ag1, Ag2, Ag3, Ag4 and Zn, a coarser mesh of k-points may change the gradient by up to a quarter, or by 0.04 × 10²¹ V/m² where it is small.", "Where the asymmetry is near 1, Vzz's sign and axis say little."]}, "run_times": {"this_property": ["r²SCAN single point with electric field gradients, 2 runs (11 atoms): 15 s (512 k-points) and 27 s (1,125 k-points) on 16 vCPUs (AMD EPYC).", "r²SCAN single point (11 atoms, 512 k-points): 26 s on 16 vCPUs (AMD EPYC).", "Together these used 18 vCPU-minutes."]}}